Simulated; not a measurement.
{"formula": "DyNiBi", "space_group": "F-43m", "property": "point defect", "of": {"defect": "Sb on Bi's site"}, "method": {"name": "r²SCAN supercell at one k-point, searched from several starting structures in PBEsol, corrected for its size, and set against HSE06's band edges", "program": "VASP 6.6.1, with our DFT code for the band edges and the permittivity, and pydefect 0.10.1 for the correction"}, "notes": ["An electron that might trap itself beside it wasn't sought. Only the nearest neighbours are listed, so longer bonds may be left out.", "The remaining notes are on the crystal's structure and ground state.", "Dy is calculated as trivalent, with its 4f electrons held in the core, so their moment and levels are left out. Its PAW file is pslibrary's, regenerated with an added f projector that was set by agreement with VASP.", "Without spin–orbit coupling, the gap in r²SCAN of a compound of Pb, Bi or Po can be far wider than the real one, as it is in PbTe and Bi₂Te₃.", "The ground state's values with spin–orbit coupling are our DFT code's without it, plus the changes that VASP finds in r²SCAN, since our DFT code can't add it with our PAW files that hold 4f electrons in the core."], "caution": "The crystal's structure or ground state is in some doubt; see the notes after the results.", "structure": {"cell": {"a": 6.428}, "sites": [["Dy", "4a", 0, 0, 0], ["Ni", "4c", 0.25, 0.25, 0.25], ["Bi", "4b", 0.5, 0.5, 0.5]], "relaxed_in": "r²SCAN", "starting_structure": "a calculated one from the Materials Project"}, "values": {"host_band_gap_eV": 0.31, "stable_charges": [0], "transition_levels": [], "formation_energy_with_fermi_level_at_valence_band_top_eV": {"0": 0.01}, "formation_energy_with_fermi_level_in_mid_gap_eV": 0.01, "growth_for_these_energies": {"favours_the_defect": "most", "chemical_potentials_from_elements_at_0_K_eV": {"Sb": -0.72, "Bi": 0.0}, "in_equilibrium_with": ["solid DyNiSb from the Materials Project"]}}, "ground_state": {"method": "r²SCAN", "program": "our DFT code", "energy_above_hull_meV_per_atom": 0, "magnetic_order_without_4f_moments": "none"}, "notes_on_the_results": {"notes": ["Charges from +2 to −2 were calculated, in a supercell of 48 atoms whose images lie 11.1 Å apart. There, at one mean-value k-point, away from Γ, VASP relaxed 15 defect structures with PBEsol, and then, with r²SCAN, the best at each charge that the defect held. A relaxation stops, often at its first step in the second functional, once it is predicted to gain under 4 meV more in the first or 8 meV in the second, and that gain is counted. One that runs out of steps may have up to 50 meV left. The size correction (after Kumagai and Oba) uses a static permittivity of 23.", "Aligned by the mean electrostatic potential, HSE06's valence-band top lies 0.09 eV below r²SCAN's, and its conduction-band bottom 0.08 eV below r²SCAN's, whose gap is 0.30 eV with the supercell's settings. These values leave out spin–orbit coupling, which narrows the ground state's gap by 0.06 eV. The 4f electrons of Dy are held in the core, so any band edge, level or trapping that they would bring is left out. Unless it is said below, a deep level stays put while those edges move, so its depth changes by that edge's shift.", "The defect is neutral at every Fermi level, with no level in the gap.", "At a charge of 0, it has 4 Ni at 2.72 Å and 6 Dy at 3.19 Å, where Bi had 4 Ni at 2.78 Å and 6 Dy at 3.21 Å.", "The remaining notes are on the crystal's structure and ground state.", "The ground state's band edges weren't searched for again with spin–orbit coupling, so its gap with that may be too wide."], "on_the_method": {"known_error": "This sort of defect wasn't checked systematically, but donors' levels deeper than 0.1 eV were 0.4 eV from measured ones on average, and anion vacancies' 0.6 eV; formation energies were 0.5 eV off for Schottky and Frenkel pairs, nearly all in halides, and a like calculation of neutral oxygen vacancies was 0.8 eV off."}}, "run_times": {"this_property": ["Our DFT code, r²SCAN single point (3 atoms, 5×5×5 k-mesh): 4 s on 4 vCPUs (AMD EPYC).", "Our DFT code, HSE06 single point (3 atoms, 6×6×6 k-mesh): 25 s on 16 vCPUs (AMD EPYC).", "Our DFT code, r²SCAN single point with band energies (3 atoms, 7×7×7 k-mesh, bands at 4 k-points): 6 s on 4 vCPUs (AMD EPYC).", "Our DFT code, r²SCAN DFPT Γ-point phonons, permittivity and Born charges with their ground state (3 atoms, 7×7×7 k-mesh, 10×10×10 non-uniform k-mesh for the field's response in a reduced basis): 2.0 min on 4 vCPUs (AMD EPYC).", "pydefect, finite-size charge corrections, 12 runs: 2 to 3 s each on 4 vCPUs (AMD EPYC), summing to 31 s.", "Its runs, timed or not, include those on the perfect crystal, and any on an element, but not those behind its hull of competing phases."]}}